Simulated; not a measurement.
{"formula": "AgCoS2", "space_group": "R-3m", "property": "lattice thermal conductivity", "of": {"temperature_K": 300}, "method": {"name": "the phonons' Boltzmann equation with three-phonon, four-phonon and isotope scattering, and wave-like tunnelling between branches, on forces from r²SCAN", "program": "The DFT code, phono3py 4.13 and FourPhonon 1.3, with our own scripts for the force constants", "known_error": "In our tests near 300 K, some in PBEsol, crystals that were too anharmonic for this method or had imaginary modes came out at 0.3 to 4 times the measured value."}, "notes": ["Wavevectors q are in the reciprocal axes of the conventional cell.", "The remaining notes are on the crystal's structure and ground state.", "r²SCAN puts Cu's and Ag's filled d levels too high, so such a compound's gap is typically 0.6 to 1.1 eV too narrow, and can close."], "caution": "Some of these results are doubtful; see the notes after them.", "values": {"conductivity_W_per_m_K": null}, "structure": {"cell": {"a": 3.349, "c": 21.201}, "sites": [["Ag", "3a", 0, 0, 0], ["Co", "3b", 0, 0, 0.5], ["S", "6c", 0, 0, 0.1125]], "relaxed_in": "r²SCAN", "starting_structure": "a calculated one from the Open Quantum Materials Database"}, "ground_state": {"method": "r²SCAN", "program": "dft", "energy_above_hull_meV_per_atom": 0, "magnetic_order": "none"}, "notes_on_the_results": {"notes": ["The conductivity isn't settled, since at 300 K the calculated widths of its phonons are on average 10.7% of their frequencies, and we trust this perturbation theory only up to 8%. Without four-phonon scattering, whose calculated rates are unsure once they are so high, the mean width would be 0.4%. The fitted force constants give no imaginary phonon.", "The solution itself came to 19.5 W/(m K), as a mean over directions. That and the figures below may be far off, and count as no values. In our tests, crystals that were too anharmonic mostly came out at 0.4 to 0.9 times their measured conductivities, but CuI at 4 times. The force constants were fitted to the forces in 108 randomly displaced supercells, with Born charges found by perturbation theory with r²SCAN.", "By direction, the solution came to 23.0 W/(m K) in the plane of a and b, and 12.5 along c.", "The heat capacity is 2.11 MJ/(m³ K). In displacements as large as classical thermal motion's, the cubic forces are 15% of the harmonic ones. The strongest bonds set that figure, which says little of a loosely held atom. Over all the modes, most of which carry little heat, the phonons' widths are on average 10.7% of their frequencies, and would be 0.4% without four-phonon scattering. Four-phonon collisions make 19% of the scattering of those that carry the heat.", "Half of the heat is carried by phonons below 126 cm⁻¹, and nine tenths below 236, in a spectrum that reaches 415. Half is carried by free paths of over 39 nm, in modes that hold 4.9% of the heat capacity. Half is carried by phonons that are faster than 3.7 km/s, and half by those that live longer than 10 ps. These medians follow whichever modes still carry the heat, so more scattering can raise them.", "By frequency, in steps of 50 cm⁻¹ from zero, the shares of the heat are 9, 17, 37, 18, 11 and 4%, with 4% above 300. By branch, counted from the lowest at each wavevector, the first 6 carry 6, 2, 21, 32, 25 and 10%, and the other 6 together 5%.", "These are the 8 modes with the largest shares of the heat on this mesh of 3,969 wavevectors, each with its number of equivalent wavevectors, its frequency, speed and lifetime, and their joint share: branch 3 at q = (0, 0, 1/3), ×2, 38 cm⁻¹, 7.1 km/s, 94 ps, 1.4%; branch 1 at q = (1/21, 0, 0), ×6, 8 cm⁻¹, 1.6 km/s, 540 ps, 1.2%; branch 1 at q = (0, 1/21, 1/3), ×6, 19 cm⁻¹, 2.8 km/s, 150 ps, 0.9%; branch 5 at q = (2/21, 1/21, 0), ×12, 114 cm⁻¹, 5.7 km/s, 22 ps, 0.7%; branch 5 at q = (1/21, 2/21, 1/3), ×12, 112 cm⁻¹, 5.7 km/s, 22 ps, 0.7%; branch 5 at q = (2/21, 1/21, 1/3), ×12, 113 cm⁻¹, 5.7 km/s, 21 ps, 0.7%; branch 5 at q = (1/21, 2/21, 2/3), ×12, 111 cm⁻¹, 5.7 km/s, 21 ps, 0.7%; branch 5 at q = (2/21, 1/21, 2/3), ×12, 112 cm⁻¹, 5.7 km/s, 20 ps, 0.7%. The modes nearest Γ also stand for the longer waves that the mesh misses, so their shares, and those of the lowest frequencies, depend on the mesh. The four-phonon rates are sampled at random, so the lifetime and share of a mode that is scattered mostly that way can be far off.", "It would be 96% higher without four-phonon scattering, 1% higher with one isotope of each element, and 2% lower by relaxation times, which treat every collision as resisting the flow. The rise without four-phonon scattering is more than those collisions' share suggests, partly since it rests on modes with little other scattering, which are sampled coarsely. Tunnelling between modes gives under 0.5% of it. Our own correction for the longest sound waves, which phono3py's mesh samples poorly, gives 2% of the conductivity. In grains of 100 nm, whose walls scatter every phonon, it is 13.4 W/(m K), or 69% as much. Of the heat in those grains, tunnelling aside, half is carried below 141 cm⁻¹ and nine tenths below 259, and the lowest three branches carry 24%. With tunnelling, the conductivity within such a grain is 16.0 W/(m K) along a, 16.0 along b and 8.24 along c.", "By the fitted force constants, the lowest optical mode at Γ is 68 cm⁻¹, moving the atoms mostly perpendicular to c, with 53% of its kinetic energy on Ag, 25% on Co and 22% on S; and the lowest mode of the waves that double the cell, at q = (0, 0, 3/2), is 28 cm⁻¹, moving the atoms mostly perpendicular to c, with 51% of its kinetic energy on S and 49% on Co. Under 40 cm⁻¹ the fit can be off by tens of cm⁻¹, and can hide a weak instability. A mode can be low because its atoms are heavy, so these shares needn't show which atom is held most loosely.", "At 300 K its phonons are strongly damped. Heat then also shifts their frequencies, which is left out, and can change the value by a third or more. The crystal is taken as perfectly ordered, and any mixing of its elements on one kind of site, as in a solid solution, would usually lower the conductivity, and greatly if their masses differ widely.", "A separate calculation of its harmonic spectrum, by frozen waves, found no imaginary mode at its own wavevectors."]}, "run_times": {"this_property": ["Drawing of randomly displaced supercells: 1 s on 4 vCPUs (Intel Xeon).", "r²SCAN single point, 108 runs: from 8 s (16 atoms, 18 k-points) to 27 s (32 atoms, 12 k-points) on 4 vCPUs (AMD EPYC), summing to 31 min.", "r²SCAN single point, 4 runs (32 atoms): from 13 s (24 k-points) to 22 s (36 k-points) on 16 vCPUs (AMD EPYC), summing to 69 s.", "r²SCAN DFPT permittivity and Born charges with their ground state (4 atoms, 432 k-points, further k-points of its own for the field's response): 31 s on 4 vCPUs (AMD EPYC).", "phono3py and FourPhonon, phonon Boltzmann transport with three-phonon scattering and randomly sampled four-phonon processes, after a fit of force constants to given forces (4 atoms, 3,969 three-phonon q-points): 5.7 min on 16 vCPUs (AMD EPYC).", "Together these used 3.9 vCPU-hours."]}}